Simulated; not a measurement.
{"formula": "TlInSe2", "space_group": "I4/mcm", "property": "the elastic constants, and the bulk, shear and Young's moduli", "method": {"name": "small strains, starting from the crystal as relaxed in revPBE", "program": "our DFT code", "run_in": "revPBE", "as_run": ["Our DFT code strained the relaxed crystal, in revPBE."], "in_general": "The cell is strained slightly along each independent direction, its atoms are relaxed, and the elastic constants are read from the stresses, in the ground state's own method and magnetic order. The moduli are Hill's means for a dense polycrystal at 0 K. They say how a perfect crystal gives at first, and nothing of when it yields or breaks. Our DFT code, VASP or ABINIT gives the forces and stresses, and our own scripts fit the constants to them. Outside our DFT code they also relax the atoms, and they correct VASP's stress for its cutoff."}, "notes": ["Our DFT code strained the relaxed crystal, in revPBE."], "caution": "Some of these results are doubtful; see the notes after them.", "structure": {"cell": {"a": 8.473, "c": 7.057}, "sites": [["Tl", "4a", 0, 0, 0.25], ["In", "4b", 0, 0.5, 0.25], ["Se", "8h", 0.1665, 0.6665, 0]], "relaxed_in": "revPBE", "starting_structure": "a measured one from the Crystallography Open Database"}, "values": {"bulk_modulus_in_GPa": null, "shear_modulus_in_GPa": null, "Young's_modulus_in_GPa": null}, "notes_on_the_results": {"notes": ["Stiffness: a strain of about 1% moves atoms by up to 0.34 Å, too far for the stresses to be taken as linear in it, so there are no reliable elastic constants. The crystal is very soft along that motion, or unstable. Atoms of the site Tl move furthest, one of them roughly along b, under the strain ε₂ = +1%, ε₅ = −1.5% (x along a and y in the plane of a and b).", "A linear fit to the stresses all the same gives, in GPa, C₁₁ = 7.7, C₁₂ = −2.9, C₁₃ = 6.6, C₃₃ = 61.4, C₄₄ = 3.5, C₆₆ = 7.1 (atoms relaxed under strains of about 1%, x along a and y in the plane of a and b). Hill's mean of those gives a bulk modulus of 6.4 GPa and a shear modulus of 5.7 GPa. These numbers may be far off, and don't count as results."]}, "run_times": {"this_calculation": ["Our DFT code, revPBE relaxation in a fixed cell for the elastic constants, 4 runs (8 atoms, 6×6×6 k-mesh): from 16 s (4 steps) to 95 s (15 steps) on 16 vCPUs, summing to 3.5 min."]}}